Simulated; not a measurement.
{"material": "amorphous Al₀.₇Ti₀.₃O₁.₄₁N₀.₁₆ on 4H-SiC", "family": "amorphous insulators on GaN and silicon carbide", "design": {"channel": "4H-SiC", "host": "Al", "guest": "Ti", "share": 0.3, "nitrogen": 0.1}, "what": "one periodic stack of amorphous Al₀.₇Ti₀.₃O₁.₄₁N₀.₁₆ and 4H-SiC(0001), with two interfaces", "formula": "Al30Ti13C120H24N8O71Si120", "method": "Quenched from the melt with the learned potential PET-MAD, and partly relaxed in r²SCAN with the channel's inner planes held. The barriers use this stack's line-up, HSE06 edges for the channel, and dielectric-dependent PBE0 edges for the vibrating glass. The channel is two mirrored halves, whose backs are capped with hydrogen and face each other across a gap.", "check_against_measurements": {"summary": "Barriers for holes were compared with 18 photoemission values from three groups, mostly of simple oxides on GaN. A change of insulator within one group's values was 0.63 eV off, against 1.03 eV for predicting no change, but among the metal oxides alone it was hardly better than predicting no change. Barriers for electrons failed the same check (1.6 eV off, no better than no change), and oxynitrides, the interface's own dipole and the other properties are unchecked.", "properties": {"barrier for holes": {"bar": "missed, with an error in a change of 0.63 eV, where 0.5 was allowed and predicting no change gives 1.03", "least_change_taken_as_resolved": "0.65 eV"}}, "failed": {"barrier for electrons": "an error in a change of 1.63 eV, against a bar of 0.50 and 1.60 for predicting no change"}}, "known_limit": "Against 12 measured cases on GaN and SiC, ten of this method's conduction edges were within about 0.8 eV, as often high as low. MgO's was about 3 eV too low, and that of an oxide of Al and Ti 1.5 eV too high. So a change in the barrier for electrons between insulators was no better than predicting none.", "caveats": ["By our own rule, a cell is partly crystallised if its cations' strongest Bragg peak is over half a perfect crystal's. Glassy ones have 0.15 to 0.4 of it, and some lie between.", "The hybrid's gaps of these glasses can miss those of real films by about 2 eV either way. Silica's is 9.9 eV against a measured 8.9 (Afanas'ev and Stesmans, 2000), and MgO's barriers on GaN are 2.3 eV for holes and 0.1 for electrons, against a measured 1.2 and 2.8 (Supardan and colleagues, 2019)."], "why_null": "On GaN, this method put the conduction edge about 3 eV too low for MgO, and 1.5 eV too high for an oxide of Al and Ti, so it gives no barrier for electrons for insulators like those.", "against_photoemission": "This very pair wasn't compared. In the check's Al₂O₃ on 4H-SiC, the insulator's conduction edge over the channel's valence edge is 0.82 eV below one group's measured value, and the barrier for holes is 0.71 eV above one group's measured value. Nitrogen moves the valence edge, and this design may miss by another amount.", "quench_ps": 13.8, "partly_crystallised": false, "strongest_bragg_peak_of_the_cations": 0.173, "barriers_ev": {"electrons": null, "holes": 2.365}, "r2scan_gap_at_one_k_point_ev": 1.849, "largest_force_left_ev_angstrom": 0.104, "structure_from_learned_potential": {"lattice_angstrom": [[9.228, 5.328, 0.0], [-9.228, 5.328, 0.0], [0.0, 0.0, 44.723]], "sites_fractional": [["Si", 0.0093, 0.5097, 0.6129], ["Si", 0.1685, 0.8423, 0.6128], ["Si", 0.0074, 0.0144, 0.6154], ["Si", 0.1749, 0.3403, 0.6119], ["Si", 0.3372, 0.6732, 0.6111], ["Si", 0.3417, 0.1776, 0.6137], ["Si", 0.5061, 0.5081, 0.6116], ["Si", 0.6705, 0.8395, 0.6133], ["Si", 0.4998, 0.0061, 0.6146], ["Si", 0.6722, 0.339, 0.6121], ["Si", 0.839, 0.6708, 0.6127], ["Si", 0.8358, 0.1735, 0.6136], ["C", 0.1715, 0.676, 0.5983], ["C", 0.3357, 0.0068, 0.5996], ["C", 0.1735, 0.1741, 0.5989], ["C", 0.3381, 0.5064, 0.5977], ["C", 0.5034, 0.841, 0.5993], ["C", 0.5062, 0.3415, 0.5983], ["C", 0.6724, 0.6729, 0.5988], ["C", 0.8375, 0.0065, 0.5999], ["C", 0.667, 0.1688, 0.5992], ["C", 0.8401, 0.504, 0.5986], ["C", 0.0033, 0.843, 0.5997], ["C", 0.006, 0.3402, 0.5995], ["Si", 0.1671, 0.6683, 0.5562], ["Si", 0.3336, 0.0011, 0.5569], ["Si", 0.1676, 0.1674, 0.5567], ["Si", 0.3339, 0.5006, 0.5559], ["Si", 0.5007, 0.8353, 0.5567], ["Si", 0.5008, 0.3346, 0.5564], ["Si", 0.6678, 0.6677, 0.5566], ["Si", 0.8341, 0.0008, 0.5572], ["Si", 0.6662, 0.1662, 0.5568], ["Si", 0.8346, 0.5004, 0.5565], ["Si", 0.0005, 0.8356, 0.5571], ["Si", 0.0007, 0.3344, 0.5568], ["C", 0.1667, 0.5, 0.5425], ["C", 0.3333, 0.8333, 0.5425], ["C", 0.1667, 1.0, 0.5425], ["C", 0.3333, 0.3333, 0.5425], ["C", 0.5, 0.6667, 0.5425], ["C", 0.5, 0.1667, 0.5425], ["C", 0.6667, 0.5, 0.5425], ["C", 0.8333, 0.8333, 0.5425], ["C", 0.6667, 1.0, 0.5425], ["C", 0.8333, 0.3333, 0.5425], ["C", 0.0, 0.6667, 0.5425], ["C", 0.0, 0.1667, 0.5425], ["Si", 0.1667, 0.5, 0.5002], ["Si", 0.3333, 0.8333, 0.5002], ["Si", 0.1667, 1.0, 0.5002], ["Si", 0.3333, 0.3333, 0.5002], ["Si", 0.5, 0.6667, 0.5002], ["Si", 0.5, 0.1667, 0.5002], ["Si", 0.6667, 0.5, 0.5002], ["Si", 0.8333, 0.8333, 0.5002], ["Si", 0.6667, 1.0, 0.5002], ["Si", 0.8333, 0.3333, 0.5002], ["Si", 0.0, 0.6667, 0.5002], ["Si", 0.0, 0.1667, 0.5002], ["C", 0.1667, 0.6667, 0.4861], ["C", 0.3333, 0.0, 0.4861], ["C", 0.1667, 0.1667, 0.4861], ["C", 0.3333, 0.5, 0.4861], ["C", 0.5, 0.8333, 0.4861], ["C", 0.5, 0.3333, 0.4861], ["C", 0.6667, 0.6667, 0.4861], ["C", 0.8333, 0.0, 0.4861], ["C", 0.6667, 0.1667, 0.4861], ["C", 0.8333, 0.5, 0.4861], ["C", 0.0, 0.8333, 0.4861], ["C", 0.0, 0.3333, 0.4861], ["Si", 0.1667, 0.6667, 0.4438], ["Si", 0.3333, 0.0, 0.4438], ["Si", 0.1667, 0.1667, 0.4438], ["Si", 0.3333, 0.5, 0.4438], ["Si", 0.5, 0.8333, 0.4438], ["Si", 0.5, 0.3333, 0.4438], ["Si", 0.6667, 0.6667, 0.4438], ["Si", 0.8333, 0.0, 0.4438], ["Si", 0.6667, 0.1667, 0.4438], ["Si", 0.8333, 0.5, 0.4438], ["Si", 0.0, 0.8333, 0.4438], ["Si", 0.0, 0.3333, 0.4438], ["C", 1.0, 0.5, 0.4299], ["C", 0.1667, 0.8333, 0.4299], ["C", 0.0, 0.0, 0.4299], ["C", 0.1667, 0.3333, 0.4299], ["C", 0.3333, 0.6667, 0.4299], ["C", 0.3333, 0.1667, 0.4299], ["C", 0.5, 0.5, 0.4299], ["C", 0.6667, 0.8333, 0.4299], ["C", 0.5, 1.0, 0.4299], ["C", 0.6667, 0.3333, 0.4299], ["C", 0.8333, 0.6667, 0.4299], ["C", 0.8333, 0.1667, 0.4299], ["Si", 1.0, 0.5, 0.3876], ["Si", 0.1667, 0.8333, 0.3876], ["Si", 0.0, 0.0, 0.3876], ["Si", 0.1667, 0.3333, 0.3876], ["Si", 0.3333, 0.6667, 0.3876], ["Si", 0.3333, 0.1667, 0.3876], ["Si", 0.5, 0.5, 0.3876], ["Si", 0.6667, 0.8333, 0.3876], ["Si", 0.5, 1.0, 0.3876], ["Si", 0.6667, 0.3333, 0.3876], ["Si", 0.8333, 0.6667, 0.3876], ["Si", 0.8333, 0.1667, 0.3876], ["C", 0.1667, 0.6667, 0.3735], ["C", 0.3333, 0.0, 0.3735], ["C", 0.1667, 0.1667, 0.3735], ["C", 0.3333, 0.5, 0.3735], ["C", 0.5, 0.8333, 0.3735], ["C", 0.5, 0.3333, 0.3735], ["C", 0.6667, 0.6667, 0.3735], ["C", 0.8333, 0.0, 0.3735], ["C", 0.6667, 0.1667, 0.3735], ["C", 0.8333, 0.5, 0.3735], ["C", 0.0, 0.8333, 0.3735], ["C", 0.0, 0.3333, 0.3735], ["H", 0.1667, 0.6667, 0.3495], ["H", 0.3333, 0.0, 0.3495], ["H", 0.1667, 0.1667, 0.3495], ["H", 0.3333, 0.5, 0.3495], ["H", 0.5, 0.8333, 0.3495], ["H", 0.5, 0.3333, 0.3495], ["H", 0.6667, 0.6667, 0.3495], ["H", 0.8333, 0.0, 0.3495], ["H", 0.6667, 0.1667, 0.3495], ["H", 0.8333, 0.5, 0.3495], ["H", 0.0, 0.8333, 0.3495], ["H", 0.0, 0.3333, 0.3495], ["Si", 0.9942, 0.4995, 0.999], ["Si", 0.1623, 0.8273, 1.0], ["Si", 0.9912, 0.9928, 0.0002], ["Si", 0.1559, 0.3295, 0.9982], ["Si", 0.3299, 0.6673, 0.9981], ["Si", 0.3245, 0.1617, 0.002], ["Si", 0.4954, 0.4961, 1.0], ["Si", 0.6577, 0.8268, 0.9975], ["Si", 0.4976, 0.9954, 0.9999], ["Si", 0.6548, 0.3256, 0.0008], ["Si", 0.8301, 0.6654, 0.0015], ["Si", 0.8285, 0.1707, 0.9986], ["C", 0.1628, 0.6629, 0.014], ["C", 0.3304, 0.9972, 0.0139], ["C", 0.1582, 0.1629, 0.0137], ["C", 0.3277, 0.4974, 0.0122], ["C", 0.4955, 0.8295, 0.0139], ["C", 0.4921, 0.3292, 0.0147], ["C", 0.6619, 0.6636, 0.0141], ["C", 0.827, 0.9991, 0.012], ["C", 0.6618, 0.1641, 0.0144], ["C", 0.825, 0.4949, 0.0134], ["C", 0.9969, 0.8309, 0.0151], ["C", 0.9941, 0.3329, 0.014], ["Si", 0.1663, 0.6658, 0.0559], ["Si", 0.333, 0.9992, 0.0563], ["Si", 0.1648, 0.1661, 0.0562], ["Si", 0.3321, 0.5, 0.0553], ["Si", 0.4992, 0.8323, 0.0559], ["Si", 0.4988, 0.3328, 0.0567], ["Si", 0.6656, 0.6665, 0.0561], ["Si", 0.832, 1.0, 0.0553], ["Si", 0.6663, 0.1662, 0.0564], ["Si", 0.8322, 0.4989, 0.0561], ["Si", 0.9997, 0.833, 0.0567], ["Si", 0.9992, 0.3334, 0.0559], ["C", 0.1667, 0.5, 0.0703], ["C", 0.3333, 0.8333, 0.0703], ["C", 0.1667, 1.0, 0.0703], ["C", 0.3333, 0.3333, 0.0703], ["C", 0.5, 0.6667, 0.0703], ["C", 0.5, 0.1667, 0.0703], ["C", 0.6667, 0.5, 0.0703], ["C", 0.8333, 0.8333, 0.0703], ["C", 0.6667, 1.0, 0.0703], ["C", 0.8333, 0.3333, 0.0703], ["C", 0.0, 0.6667, 0.0703], ["C", 0.0, 0.1667, 0.0703], ["Si", 0.1667, 0.5, 0.1126], ["Si", 0.3333, 0.8333, 0.1126], ["Si", 0.1667, 1.0, 0.1126], ["Si", 0.3333, 0.3333, 0.1126], ["Si", 0.5, 0.6667, 0.1126], ["Si", 0.5, 0.1667, 0.1126], ["Si", 0.6667, 0.5, 0.1126], ["Si", 0.8333, 0.8333, 0.1126], ["Si", 0.6667, 1.0, 0.1126], ["Si", 0.8333, 0.3333, 0.1126], ["Si", 0.0, 0.6667, 0.1126], ["Si", 0.0, 0.1667, 0.1126], ["C", 0.1667, 0.6667, 0.1267], ["C", 0.3333, 0.0, 0.1267], ["C", 0.1667, 0.1667, 0.1267], ["C", 0.3333, 0.5, 0.1267], ["C", 0.5, 0.8333, 0.1267], ["C", 0.5, 0.3333, 0.1267], ["C", 0.6667, 0.6667, 0.1267], ["C", 0.8333, 0.0, 0.1267], ["C", 0.6667, 0.1667, 0.1267], ["C", 0.8333, 0.5, 0.1267], ["C", 0.0, 0.8333, 0.1267], ["C", 0.0, 0.3333, 0.1267], ["Si", 0.1667, 0.6667, 0.1689], ["Si", 0.3333, 0.0, 0.1689], ["Si", 0.1667, 0.1667, 0.1689], ["Si", 0.3333, 0.5, 0.1689], ["Si", 0.5, 0.8333, 0.1689], ["Si", 0.5, 0.3333, 0.1689], ["Si", 0.6667, 0.6667, 0.1689], ["Si", 0.8333, 0.0, 0.1689], ["Si", 0.6667, 0.1667, 0.1689], ["Si", 0.8333, 0.5, 0.1689], ["Si", 0.0, 0.8333, 0.1689], ["Si", 0.0, 0.3333, 0.1689], ["C", 1.0, 0.5, 0.1829], ["C", 0.1667, 0.8333, 0.1829], ["C", 0.0, 0.0, 0.1829], ["C", 0.1667, 0.3333, 0.1829], ["C", 0.3333, 0.6667, 0.1829], ["C", 0.3333, 0.1667, 0.1829], ["C", 0.5, 0.5, 0.1829], ["C", 0.6667, 0.8333, 0.1829], ["C", 0.5, 1.0, 0.1829], ["C", 0.6667, 0.3333, 0.1829], ["C", 0.8333, 0.6667, 0.1829], ["C", 0.8333, 0.1667, 0.1829], ["Si", 1.0, 0.5, 0.2252], ["Si", 0.1667, 0.8333, 0.2252], ["Si", 0.0, 0.0, 0.2252], ["Si", 0.1667, 0.3333, 0.2252], ["Si", 0.3333, 0.6667, 0.2252], ["Si", 0.3333, 0.1667, 0.2252], ["Si", 0.5, 0.5, 0.2252], ["Si", 0.6667, 0.8333, 0.2252], ["Si", 0.5, 1.0, 0.2252], ["Si", 0.6667, 0.3333, 0.2252], ["Si", 0.8333, 0.6667, 0.2252], ["Si", 0.8333, 0.1667, 0.2252], ["C", 0.1667, 0.6667, 0.2393], ["C", 0.3333, 0.0, 0.2393], ["C", 0.1667, 0.1667, 0.2393], ["C", 0.3333, 0.5, 0.2393], ["C", 0.5, 0.8333, 0.2393], ["C", 0.5, 0.3333, 0.2393], ["C", 0.6667, 0.6667, 0.2393], ["C", 0.8333, 0.0, 0.2393], ["C", 0.6667, 0.1667, 0.2393], ["C", 0.8333, 0.5, 0.2393], ["C", 0.0, 0.8333, 0.2393], ["C", 0.0, 0.3333, 0.2393], ["H", 0.1667, 0.6667, 0.2632], ["H", 0.3333, 0.0, 0.2632], ["H", 0.1667, 0.1667, 0.2632], ["H", 0.3333, 0.5, 0.2632], ["H", 0.5, 0.8333, 0.2632], ["H", 0.5, 0.3333, 0.2632], ["H", 0.6667, 0.6667, 0.2632], ["H", 0.8333, 0.0, 0.2632], ["H", 0.6667, 0.1667, 0.2632], ["H", 0.8333, 0.5, 0.2632], ["H", 0.0, 0.8333, 0.2632], ["H", 0.0, 0.3333, 0.2632], ["O", 0.8391, 0.1852, 0.6492], ["Ti", 0.4522, 0.6446, 0.731], ["O", 0.5788, 0.4633, 0.8033], ["Al", 0.9974, 0.674, 0.6691], ["O", 0.5596, 0.5825, 0.8503], ["N", 0.9932, 0.6615, 0.9096], ["Ti", 0.3815, 0.3479, 0.6747], ["Al", 0.5245, 0.5659, 0.9289], ["O", 0.743, 0.144, 0.8601], ["Al", 0.1802, 0.5068, 0.6715], ["Ti", 0.5606, 0.2248, 0.6798], ["N", 0.6486, 0.8092, 0.9598], ["Al", 0.6577, 0.7162, 0.8801], ["Al", 0.5738, 0.633, 0.8107], ["N", 0.9925, 0.5046, 0.9606], ["O", 0.0487, 0.4234, 0.7986], ["O", 0.6819, 0.8888, 0.8659], ["Al", 0.6502, 0.1549, 0.9405], ["Ti", 0.9042, 0.6677, 0.731], ["Al", 0.796, 0.0494, 0.8932], ["N", 0.3656, 0.2027, 0.6516], ["O", 0.2554, 0.7237, 0.7997], ["O", 0.0472, 0.0861, 0.8626], ["Al", 0.5099, 0.8342, 0.9352], ["O", 0.837, 0.8872, 0.744], ["Al", 0.9327, 0.4605, 0.8203], ["O", 0.3384, 0.8242, 0.9146], ["N", 0.0691, 0.7481, 0.7554], ["O", 0.652, 0.824, 0.6494], ["Ti", 0.8272, 0.5524, 0.9308], ["O", 0.2812, 0.6392, 0.7477], ["Ti", 0.8135, 0.884, 0.7045], ["O", 0.131, 0.4954, 0.9151], ["Al", 0.6631, 0.4005, 0.7783], ["O", 0.8358, 0.677, 0.9648], ["O", 0.0244, 0.0488, 0.6511], ["O", 0.9221, 0.802, 0.6985], ["O", 0.6989, 0.2174, 0.7017], ["O", 0.4419, 0.4848, 0.7432], ["O", 0.5099, 0.6979, 0.9079], ["O", 0.9737, 0.6431, 0.8194], ["O", 0.8921, 0.0829, 0.6981], ["O", 0.0387, 0.3507, 0.6908], ["O", 0.219, 0.244, 0.7028], ["O", 0.7666, 0.3394, 0.8018], ["Ti", 0.3313, 0.9555, 0.8921], ["Ti", 0.746, 0.3087, 0.8754], ["Al", 0.7396, 0.9094, 0.7727], ["O", 0.2523, 0.77, 0.6976], ["O", 0.4363, 0.3845, 0.9111], ["O", 0.8247, 0.1997, 0.9618], ["Ti", 0.1496, 0.6649, 0.9382], ["O", 0.6237, 0.2996, 0.9637], ["Al", 0.5023, 0.6763, 0.6676], ["O", 0.305, 0.1519, 0.964], ["O", 0.5675, 0.9852, 0.8072], ["O", 0.3482, 0.552, 0.6937], ["O", 0.4422, 0.9719, 0.8615], ["O", 0.1643, 0.3532, 0.7603], ["O", 0.3378, 0.6623, 0.6481], ["O", 0.4787, 0.0079, 0.652], ["Al", 0.1544, 0.983, 0.9488], ["Al", 0.8052, 0.8116, 0.9418], ["O", 0.4107, 0.6139, 0.797], ["O", 0.1631, 0.3903, 0.8552], ["Al", 0.0666, 0.1931, 0.6776], ["O", 0.954, 0.581, 0.7034], ["O", 0.0919, 0.1741, 0.8053], ["O", 0.4996, 0.5204, 0.6489], ["O", 0.4933, 0.472, 0.9636], ["Al", 0.2799, 0.3143, 0.7393], ["O", 0.1441, 0.8526, 0.8673], ["Ti", 0.1194, 0.785, 0.7955], ["O", 0.7158, 0.8022, 0.803], ["Ti", 0.0192, 0.9397, 0.8839], ["O", 0.1803, 0.0142, 0.9105], ["N", 0.7147, 0.6338, 0.9148], ["O", 0.8735, 0.9377, 0.9092], ["Ti", 0.9789, 0.6737, 0.8672], ["N", 0.9316, 0.4555, 0.8615], ["O", 0.5728, 0.2085, 0.7655], ["Al", 0.5963, 0.975, 0.8479], ["O", 0.3358, 0.6863, 0.9612], ["O", 0.6072, 0.7435, 0.7027], ["O", 0.5186, 0.9991, 0.9636], ["O", 0.1282, 0.316, 0.9625], ["O", 0.755, 0.5301, 0.7521], ["Al", 0.1605, 0.2414, 0.8427], ["O", 0.1897, 0.3519, 0.6495], ["Al", 0.2417, 0.1459, 0.7977], ["Al", 0.3213, 0.9266, 0.676], ["O", 0.6118, 0.3352, 0.8582], ["O", 0.0417, 0.5392, 0.6501], ["O", 0.5607, 0.831, 0.7568], ["O", 0.3318, 0.261, 0.8308], ["O", 0.5218, 0.3539, 0.6989], ["O", 0.1922, 0.9704, 0.8053], ["O", 0.3655, 0.923, 0.7571], ["Al", 0.0127, 0.2515, 0.7832], ["O", 0.3925, 0.0649, 0.7047], ["O", 0.6488, 0.016, 0.9168], ["O", 0.8226, 0.1183, 0.7776], ["O", 0.8544, 0.6615, 0.6481], ["N", 0.1619, 0.8274, 0.9621], ["Al", 0.2317, 0.5418, 0.7835], ["O", 0.3084, 0.1827, 0.7598], ["O", 0.1627, 0.8388, 0.6509], ["O", 0.4706, 0.1333, 0.9164], ["O", 0.7471, 0.3445, 0.9159], ["O", 0.6721, 0.333, 0.6483], ["O", 0.867, 0.7598, 0.8657], ["Al", 0.4337, 0.833, 0.7831], ["Al", 0.6803, 0.156, 0.7882], ["Al", 0.8514, 0.2259, 0.6871], ["O", 0.9358, 0.238, 0.904], ["Al", 0.2278, 0.766, 0.7358], ["O", 0.9891, 0.9694, 0.9628], ["Al", 0.0033, 0.3435, 0.941], ["Al", 0.0557, 0.4008, 0.8822], ["Ti", 0.46, 0.2751, 0.9368], ["Al", 0.5121, 0.3999, 0.8409], ["Al", 0.4107, 0.0976, 0.744]]}, "structure_after_r2scan": {"lattice_angstrom": [[9.228, 5.328, 0.0], [-9.228, 5.328, 0.0], [0.0, 0.0, 44.723]], "sites_fractional": [["Si", 0.0088, 0.509, 0.6139], ["Si", 0.1679, 0.8387, 0.6128], ["Si", 0.0056, 0.0109, 0.6155], ["Si", 0.1747, 0.337, 0.6125], ["Si", 0.3368, 0.6699, 0.6112], ["Si", 0.3402, 0.1732, 0.613], ["Si", 0.5056, 0.5052, 0.6111], ["Si", 0.6703, 0.8377, 0.6128], ["Si", 0.4994, 0.0022, 0.6139], ["Si", 0.6714, 0.3364, 0.6122], ["Si", 0.836, 0.6683, 0.6124], ["Si", 0.8367, 0.1721, 0.614], ["C", 0.1714, 0.6734, 0.5986], ["C", 0.3351, 0.0034, 0.5993], ["C", 0.1718, 0.1705, 0.599], ["C", 0.3373, 0.5036, 0.5979], ["C", 0.5027, 0.838, 0.5991], ["C", 0.5058, 0.3388, 0.5983], ["C", 0.6711, 0.6711, 0.5984], ["C", 0.8371, 0.005, 0.5999], ["C", 0.6676, 0.167, 0.5994], ["C", 0.8392, 0.5022, 0.5989], ["C", 0.0024, 0.8401, 0.6], ["C", 0.0062, 0.3393, 0.6003], ["Si", 0.1672, 0.6678, 0.5564], ["Si", 0.3333, 0.0003, 0.5567], ["Si", 0.1673, 0.1668, 0.5568], ["Si", 0.3336, 0.5001, 0.556], ["Si", 0.5005, 0.8347, 0.5566], ["Si", 0.5009, 0.3342, 0.5563], ["Si", 0.6675, 0.6673, 0.5563], ["Si", 0.8341, 0.0007, 0.5572], ["Si", 0.6664, 0.1659, 0.5569], ["Si", 0.8345, 0.4999, 0.5567], ["Si", 0.0005, 0.8352, 0.5571], ["Si", 0.001, 0.3345, 0.5572], ["C", 0.1667, 0.5, 0.5425], ["C", 0.3333, 0.8333, 0.5425], ["C", 0.1667, 1.0, 0.5425], ["C", 0.3333, 0.3333, 0.5425], ["C", 0.5, 0.6667, 0.5425], ["C", 0.5, 0.1667, 0.5425], ["C", 0.6667, 0.5, 0.5425], ["C", 0.8333, 0.8333, 0.5425], ["C", 0.6667, 1.0, 0.5425], ["C", 0.8333, 0.3333, 0.5425], ["C", 0.0, 0.6667, 0.5425], ["C", 0.0, 0.1667, 0.5425], ["Si", 0.1667, 0.5, 0.5002], ["Si", 0.3333, 0.8333, 0.5002], ["Si", 0.1667, 1.0, 0.5002], ["Si", 0.3333, 0.3333, 0.5002], ["Si", 0.5, 0.6667, 0.5002], ["Si", 0.5, 0.1667, 0.5002], ["Si", 0.6667, 0.5, 0.5002], ["Si", 0.8333, 0.8333, 0.5002], ["Si", 0.6667, 1.0, 0.5002], ["Si", 0.8333, 0.3333, 0.5002], ["Si", 0.0, 0.6667, 0.5002], ["Si", 0.0, 0.1667, 0.5002], ["C", 0.1667, 0.6667, 0.4861], ["C", 0.3333, 0.0, 0.4861], ["C", 0.1667, 0.1667, 0.4861], ["C", 0.3333, 0.5, 0.4861], ["C", 0.5, 0.8333, 0.4861], ["C", 0.5, 0.3333, 0.4861], ["C", 0.6667, 0.6667, 0.4861], ["C", 0.8333, 0.0, 0.4861], ["C", 0.6667, 0.1667, 0.4861], ["C", 0.8333, 0.5, 0.4861], ["C", 0.0, 0.8333, 0.4861], ["C", 0.0, 0.3333, 0.4861], ["Si", 0.1667, 0.6667, 0.4438], ["Si", 0.3333, 0.0, 0.4438], ["Si", 0.1667, 0.1667, 0.4438], ["Si", 0.3333, 0.5, 0.4438], ["Si", 0.5, 0.8333, 0.4438], ["Si", 0.5, 0.3333, 0.4438], ["Si", 0.6667, 0.6667, 0.4438], ["Si", 0.8333, 0.0, 0.4438], ["Si", 0.6667, 0.1667, 0.4438], ["Si", 0.8333, 0.5, 0.4438], ["Si", 0.0, 0.8333, 0.4438], ["Si", 0.0, 0.3333, 0.4438], ["C", 1.0, 0.5, 0.4299], ["C", 0.1667, 0.8333, 0.4299], ["C", 0.0, 0.0, 0.4299], ["C", 0.1667, 0.3333, 0.4299], ["C", 0.3333, 0.6667, 0.4299], ["C", 0.3333, 0.1667, 0.4299], ["C", 0.5, 0.5, 0.4299], ["C", 0.6667, 0.8333, 0.4299], ["C", 0.5, 1.0, 0.4299], ["C", 0.6667, 0.3333, 0.4299], ["C", 0.8333, 0.6667, 0.4299], ["C", 0.8333, 0.1667, 0.4299], ["Si", 1.0, 0.5, 0.3876], ["Si", 0.1667, 0.8333, 0.3876], ["Si", 0.0, 0.0, 0.3876], ["Si", 0.1667, 0.3333, 0.3876], ["Si", 0.3333, 0.6667, 0.3876], ["Si", 0.3333, 0.1667, 0.3876], ["Si", 0.5, 0.5, 0.3876], ["Si", 0.6667, 0.8333, 0.3876], ["Si", 0.5, 1.0, 0.3876], ["Si", 0.6667, 0.3333, 0.3876], ["Si", 0.8333, 0.6667, 0.3876], ["Si", 0.8333, 0.1667, 0.3876], ["C", 0.1667, 0.6667, 0.3735], ["C", 0.3333, 0.0, 0.3735], ["C", 0.1667, 0.1667, 0.3735], ["C", 0.3333, 0.5, 0.3735], ["C", 0.5, 0.8333, 0.3735], ["C", 0.5, 0.3333, 0.3735], ["C", 0.6667, 0.6667, 0.3735], ["C", 0.8333, 0.0, 0.3735], ["C", 0.6667, 0.1667, 0.3735], ["C", 0.8333, 0.5, 0.3735], ["C", 0.0, 0.8333, 0.3735], ["C", 0.0, 0.3333, 0.3735], ["H", 0.1667, 0.6667, 0.3495], ["H", 0.3333, 0.0, 0.3495], ["H", 0.1667, 0.1667, 0.3495], ["H", 0.3333, 0.5, 0.3495], ["H", 0.5, 0.8333, 0.3495], ["H", 0.5, 0.3333, 0.3495], ["H", 0.6667, 0.6667, 0.3495], ["H", 0.8333, 0.0, 0.3495], ["H", 0.6667, 0.1667, 0.3495], ["H", 0.8333, 0.5, 0.3495], ["H", 0.0, 0.8333, 0.3495], ["H", 0.0, 0.3333, 0.3495], ["Si", 0.9953, 0.4968, 0.9993], ["Si", 0.1629, 0.8244, 0.0], ["Si", 0.9926, 0.9908, 0.0001], ["Si", 0.1572, 0.3268, 0.9985], ["Si", 0.3311, 0.6646, 0.9986], ["Si", 0.3252, 0.1591, 0.002], ["Si", 0.4957, 0.4933, 0.9999], ["Si", 0.659, 0.8243, 0.9975], ["Si", 0.4993, 0.9936, 0.9998], ["Si", 0.6564, 0.3241, 0.0006], ["Si", 0.8309, 0.6629, 0.0016], ["Si", 0.8298, 0.1681, 0.9988], ["C", 0.1637, 0.6606, 0.0141], ["C", 0.3314, 0.9951, 0.0137], ["C", 0.1594, 0.1608, 0.0136], ["C", 0.3287, 0.4951, 0.0122], ["C", 0.4967, 0.8278, 0.0138], ["C", 0.4929, 0.3267, 0.0144], ["C", 0.6626, 0.6612, 0.0139], ["C", 0.828, 0.997, 0.0118], ["C", 0.6629, 0.1625, 0.0141], ["C", 0.8261, 0.4931, 0.0133], ["C", 0.9974, 0.8288, 0.015], ["C", 0.9953, 0.3306, 0.0141], ["Si", 0.1664, 0.6655, 0.0561], ["Si", 0.3332, 0.9988, 0.0562], ["Si", 0.1648, 0.1656, 0.0562], ["Si", 0.3323, 0.4995, 0.0554], ["Si", 0.4995, 0.8321, 0.0559], ["Si", 0.4989, 0.3323, 0.0566], ["Si", 0.6656, 0.666, 0.0561], ["Si", 0.8322, 0.9996, 0.0553], ["Si", 0.6663, 0.166, 0.0563], ["Si", 0.832, 0.4984, 0.0561], ["Si", 0.9998, 0.8327, 0.0566], ["Si", 0.9992, 0.333, 0.056], ["C", 0.1667, 0.5, 0.0703], ["C", 0.3333, 0.8333, 0.0703], ["C", 0.1667, 1.0, 0.0703], ["C", 0.3333, 0.3333, 0.0703], ["C", 0.5, 0.6667, 0.0703], ["C", 0.5, 0.1667, 0.0703], ["C", 0.6667, 0.5, 0.0703], ["C", 0.8333, 0.8333, 0.0703], ["C", 0.6667, 1.0, 0.0703], ["C", 0.8333, 0.3333, 0.0703], ["C", 0.0, 0.6667, 0.0703], ["C", 0.0, 0.1667, 0.0703], ["Si", 0.1667, 0.5, 0.1126], ["Si", 0.3333, 0.8333, 0.1126], ["Si", 0.1667, 1.0, 0.1126], ["Si", 0.3333, 0.3333, 0.1126], ["Si", 0.5, 0.6667, 0.1126], ["Si", 0.5, 0.1667, 0.1126], ["Si", 0.6667, 0.5, 0.1126], ["Si", 0.8333, 0.8333, 0.1126], ["Si", 0.6667, 1.0, 0.1126], ["Si", 0.8333, 0.3333, 0.1126], ["Si", 0.0, 0.6667, 0.1126], ["Si", 0.0, 0.1667, 0.1126], ["C", 0.1667, 0.6667, 0.1267], ["C", 0.3333, 0.0, 0.1267], ["C", 0.1667, 0.1667, 0.1267], ["C", 0.3333, 0.5, 0.1267], ["C", 0.5, 0.8333, 0.1267], ["C", 0.5, 0.3333, 0.1267], ["C", 0.6667, 0.6667, 0.1267], ["C", 0.8333, 0.0, 0.1267], ["C", 0.6667, 0.1667, 0.1267], ["C", 0.8333, 0.5, 0.1267], ["C", 0.0, 0.8333, 0.1267], ["C", 0.0, 0.3333, 0.1267], ["Si", 0.1667, 0.6667, 0.1689], ["Si", 0.3333, 0.0, 0.1689], ["Si", 0.1667, 0.1667, 0.1689], ["Si", 0.3333, 0.5, 0.1689], ["Si", 0.5, 0.8333, 0.1689], ["Si", 0.5, 0.3333, 0.1689], ["Si", 0.6667, 0.6667, 0.1689], ["Si", 0.8333, 0.0, 0.1689], ["Si", 0.6667, 0.1667, 0.1689], ["Si", 0.8333, 0.5, 0.1689], ["Si", 0.0, 0.8333, 0.1689], ["Si", 0.0, 0.3333, 0.1689], ["C", 1.0, 0.5, 0.1829], ["C", 0.1667, 0.8333, 0.1829], ["C", 0.0, 0.0, 0.1829], ["C", 0.1667, 0.3333, 0.1829], ["C", 0.3333, 0.6667, 0.1829], ["C", 0.3333, 0.1667, 0.1829], ["C", 0.5, 0.5, 0.1829], ["C", 0.6667, 0.8333, 0.1829], ["C", 0.5, 1.0, 0.1829], ["C", 0.6667, 0.3333, 0.1829], ["C", 0.8333, 0.6667, 0.1829], ["C", 0.8333, 0.1667, 0.1829], ["Si", 1.0, 0.5, 0.2252], ["Si", 0.1667, 0.8333, 0.2252], ["Si", 0.0, 0.0, 0.2252], ["Si", 0.1667, 0.3333, 0.2252], ["Si", 0.3333, 0.6667, 0.2252], ["Si", 0.3333, 0.1667, 0.2252], ["Si", 0.5, 0.5, 0.2252], ["Si", 0.6667, 0.8333, 0.2252], ["Si", 0.5, 1.0, 0.2252], ["Si", 0.6667, 0.3333, 0.2252], ["Si", 0.8333, 0.6667, 0.2252], ["Si", 0.8333, 0.1667, 0.2252], ["C", 0.1667, 0.6667, 0.2393], ["C", 0.3333, 0.0, 0.2393], ["C", 0.1667, 0.1667, 0.2393], ["C", 0.3333, 0.5, 0.2393], ["C", 0.5, 0.8333, 0.2393], ["C", 0.5, 0.3333, 0.2393], ["C", 0.6667, 0.6667, 0.2393], ["C", 0.8333, 0.0, 0.2393], ["C", 0.6667, 0.1667, 0.2393], ["C", 0.8333, 0.5, 0.2393], ["C", 0.0, 0.8333, 0.2393], ["C", 0.0, 0.3333, 0.2393], ["H", 0.1667, 0.6667, 0.2632], ["H", 0.3333, 0.0, 0.2632], ["H", 0.1667, 0.1667, 0.2632], ["H", 0.3333, 0.5, 0.2632], ["H", 0.5, 0.8333, 0.2632], ["H", 0.5, 0.3333, 0.2632], ["H", 0.6667, 0.6667, 0.2632], ["H", 0.8333, 0.0, 0.2632], ["H", 0.6667, 0.1667, 0.2632], ["H", 0.8333, 0.5, 0.2632], ["H", 0.0, 0.8333, 0.2632], ["H", 0.0, 0.3333, 0.2632], ["O", 0.8426, 0.1826, 0.6498], ["Ti", 0.4756, 0.6393, 0.73], ["O", 0.5911, 0.4491, 0.8025], ["Al", 0.9853, 0.6795, 0.6698], ["O", 0.5736, 0.5737, 0.849], ["N", 0.9944, 0.6518, 0.9096], ["Ti", 0.3787, 0.3368, 0.6733], ["Al", 0.526, 0.5581, 0.9285], ["O", 0.7541, 0.1331, 0.8599], ["Al", 0.1851, 0.5387, 0.6763], ["Ti", 0.5539, 0.2072, 0.6785], ["N", 0.6506, 0.8045, 0.9596], ["Al", 0.6641, 0.7056, 0.8797], ["Al", 0.5955, 0.6241, 0.8093], ["N", 0.9955, 0.4999, 0.9606], ["O", 0.0664, 0.4121, 0.7982], ["O", 0.6906, 0.8779, 0.8654], ["Al", 0.6544, 0.1497, 0.9403], ["Ti", 0.914, 0.6752, 0.7326], ["Al", 0.8021, 0.0398, 0.8932], ["N", 0.3635, 0.1918, 0.6512], ["O", 0.2689, 0.7111, 0.7989], ["O", 0.0547, 0.0702, 0.8614], ["Al", 0.5153, 0.8303, 0.935], ["O", 0.8534, 0.8625, 0.7402], ["Al", 0.9484, 0.4489, 0.8197], ["O", 0.3453, 0.8199, 0.9146], ["N", 0.0859, 0.7418, 0.7548], ["O", 0.6534, 0.8225, 0.649], ["Ti", 0.8298, 0.5428, 0.9312], ["O", 0.3027, 0.6327, 0.7478], ["Ti", 0.8346, 0.8829, 0.6998], ["O", 0.1342, 0.4884, 0.9152], ["Al", 0.6792, 0.3873, 0.7779], ["O", 0.8383, 0.6716, 0.9646], ["O", 0.0169, 0.0408, 0.6518], ["O", 0.954, 0.811, 0.6951], ["O", 0.6939, 0.2038, 0.7013], ["O", 0.4611, 0.4781, 0.7424], ["O", 0.5155, 0.6918, 0.9074], ["O", 0.9882, 0.6316, 0.8189], ["O", 0.8991, 0.0833, 0.6989], ["O", 0.0439, 0.3582, 0.6907], ["O", 0.2206, 0.2405, 0.7027], ["O", 0.7831, 0.3247, 0.8008], ["Ti", 0.3412, 0.9511, 0.8918], ["Ti", 0.7594, 0.2992, 0.8752], ["Al", 0.763, 0.8955, 0.7696], ["O", 0.2459, 0.7352, 0.6962], ["O", 0.4356, 0.3765, 0.911], ["O", 0.8272, 0.1966, 0.9617], ["Ti", 0.1536, 0.6585, 0.9392], ["O", 0.6286, 0.3, 0.9631], ["Al", 0.5091, 0.6709, 0.6671], ["O", 0.3054, 0.1455, 0.9638], ["O", 0.5836, 0.9716, 0.8063], ["O", 0.3611, 0.5579, 0.6944], ["O", 0.4536, 0.9645, 0.8614], ["O", 0.1892, 0.3471, 0.7608], ["O", 0.3411, 0.6618, 0.6484], ["O", 0.4773, 0.9989, 0.6516], ["Al", 0.156, 0.9774, 0.9486], ["Al", 0.8059, 0.803, 0.942], ["O", 0.435, 0.6179, 0.7962], ["O", 0.1737, 0.3735, 0.8558], ["Al", 0.0711, 0.1975, 0.6769], ["O", 0.9455, 0.5798, 0.7038], ["O", 0.1069, 0.1602, 0.8045], ["O", 0.5008, 0.5135, 0.6487], ["O", 0.4933, 0.4673, 0.9633], ["Al", 0.3002, 0.3059, 0.7382], ["O", 0.1542, 0.8419, 0.8673], ["Ti", 0.136, 0.7739, 0.7954], ["O", 0.7411, 0.7875, 0.7997], ["Ti", 0.0231, 0.9254, 0.8837], ["O", 0.1838, 0.0022, 0.9102], ["N", 0.7166, 0.6237, 0.9147], ["O", 0.877, 0.9257, 0.9088], ["Ti", 0.9901, 0.663, 0.867], ["N", 0.9453, 0.4448, 0.8612], ["O", 0.5893, 0.1958, 0.7645], ["Al", 0.6063, 0.9652, 0.8473], ["O", 0.3355, 0.6808, 0.9616], ["O", 0.6288, 0.7321, 0.7009], ["O", 0.5231, 0.9959, 0.9634], ["O", 0.1305, 0.3116, 0.9628], ["O", 0.7751, 0.5295, 0.7542], ["Al", 0.1719, 0.2265, 0.8422], ["O", 0.1951, 0.3408, 0.6497], ["Al", 0.2588, 0.1351, 0.797], ["Al", 0.3199, 0.9027, 0.6752], ["O", 0.6275, 0.3287, 0.8578], ["O", 0.0384, 0.5444, 0.6509], ["O", 0.584, 0.8248, 0.755], ["O", 0.345, 0.2493, 0.8304], ["O", 0.5081, 0.3284, 0.6994], ["O", 0.2135, 0.9607, 0.8046], ["O", 0.3847, 0.9087, 0.7561], ["Al", 0.0316, 0.2413, 0.7823], ["O", 0.3875, 0.0355, 0.7045], ["O", 0.6546, 0.0107, 0.9164], ["O", 0.8422, 0.1049, 0.7756], ["O", 0.8414, 0.6584, 0.6481], ["N", 0.1626, 0.8208, 0.9619], ["Al", 0.2501, 0.5305, 0.783], ["O", 0.325, 0.1714, 0.7588], ["O", 0.1625, 0.8343, 0.6511], ["O", 0.4768, 0.1301, 0.9164], ["O", 0.7583, 0.3363, 0.9156], ["O", 0.668, 0.3253, 0.6486], ["O", 0.8744, 0.745, 0.8654], ["Al", 0.4517, 0.8135, 0.7822], ["Al", 0.6972, 0.1408, 0.7866], ["Al", 0.855, 0.2269, 0.6874], ["O", 0.9436, 0.2275, 0.9041], ["Al", 0.2435, 0.7545, 0.7356], ["O", 0.9914, 0.9651, 0.9626], ["Al", 0.0061, 0.3377, 0.9412], ["Al", 0.0678, 0.3891, 0.8825], ["Ti", 0.4606, 0.2696, 0.9371], ["Al", 0.5251, 0.3899, 0.8401], ["Al", 0.4248, 0.0825, 0.7433]]}, "definitions": "The barrier for holes is the channel's valence edge less the insulator's, and that for electrons is the insulator's conduction edge less the channel's. By our own rule, the glass's valence edge passes over one filled level for every 20 anions, which in oxides usually puts it 0.2 to 0.7 eV under the highest, and with nitrogen can put it further. Its conduction edge passes over up to as many empty levels that are spread over fewer than ten atoms.", "run_times": ["r²SCAN and HSE06 on the channel's crystal (8 atoms): 8 s on 16 vCPUs (Intel Xeon).", "melt, quench and vibrations of the glass with PET-MAD, 6 runs (121 atoms): 2,040 to 2,513 s each on 4 vCPUs (AMD EPYC).", "r²SCAN relaxation of the glass in the DFT code, 6 runs (121 atoms): 172 to 491 s each on 16 vCPUs (AMD EPYC, Intel Xeon).", "levels of the glass in the DFT code, once with HSE06 and twice with dielectric-dependent PBE0, 6 runs (121 atoms): 249 to 931 s each on 16 vCPUs (AMD EPYC, Intel Xeon).", "melt and quench of the insulator on the channel with PET-MAD, 10 runs (290 atoms): 516 to 2,586 s each on 16 vCPUs (AMD EPYC, Intel Xeon).", "r²SCAN relaxation of the stack in the DFT code, 10 runs (386 atoms): 250 to 949 s each on 16 vCPUs (Intel Xeon)."]}